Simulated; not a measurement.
{"formula": "NaBiTeS", "space_group": "R3m", "property": "refractive index and optical absorption", "method": {"name": "r²SCAN with spin–orbit coupling, by independent particles, with the shift that would give HSE06's gap without the coupling, and without excitons, local fields or phonons", "program": "dft", "known_error": "In our tests it missed 15 measured gaps of compounds of Tl, Pb or Bi by 0.4 eV on average, mostly too low, and eight refractive indices were 4% too high."}, "notes": ["Each transition is smeared by 0.1 eV, which limits how well an onset is placed.", "The remaining notes are on the crystal's structure and ground state.", "Without spin–orbit coupling, the gap in r²SCAN+rVV10 of a compound of Pb, Bi or Po can be far wider than the real one, as it is in PbTe and Bi₂Te₃.", "With spin–orbit coupling a gap in r²SCAN+rVV10 is usually too narrow, so it needn't be nearer the real one than the gap without."], "caution": "Some of these results are doubtful; see the notes after them.", "values": {"refractive_index_at_long_wavelengths": 3.54, "electronic_permittivity": 12.5, "refractive_index_at_589_nm": 3.96, "refractive_index_at_589_nm_by_polarisation": {"across c": 4.02, "along c": 3.91}, "birefringence_at_long_wavelengths": 0.522, "birefringence_at_589_nm": 0.111, "abbe_number": null, "onset_of_direct_absorption_at_1_per_μm_eV": 1.16, "onset_above_band_gap_eV": 0.02, "onset_of_direct_absorption_at_10_per_μm_eV": 1.55, "direct_absorption_at_589_nm_per_μm": 25, "efficiency_of_an_ideal_solar_cell_0.5_μm_thick_by_direct_absorption_percent": 32.4}, "structure": {"cell": {"a": 4.234, "c": 21.397}, "sites": [["Na", "3a", 0, 0, 0], ["Bi", "3a", 0, 0, 0.4776], ["Te", "3a", 0, 0, 0.232], ["S", "3a", 0, 0, 0.7382]], "relaxed_in": "r²SCAN+rVV10", "starting_structure": "a calculated one from the Open Quantum Materials Database"}, "ground_state": {"method": "r²SCAN+rVV10", "program": "dft", "energy_above_hull_meV_per_atom": 20, "magnetic_order": "none"}, "notes_on_the_results": {"notes": ["Every transition is moved up by 0.22 eV, which without the coupling would make the least direct gap 2.12 eV, as in HSE06. The coupling narrows r²SCAN's least direct gap by 0.97 eV, to 0.92 eV, which the shift makes 1.14 eV. The band gap is taken as 1.14 eV too, since the change in r²SCAN's would leave the one in HSE06 at 1.15 eV, above that direct gap.", "The absorption at 589 nm is rough: near that height above the edge, a sum on this k-mesh without the coupling is up to 20% off the converged absorption. The absorption that is given below without the coupling is the converged one.", "Some polarisation reaches 1 per μm at 1.14 eV, and at 1.56 eV all of them do, a spread of 0.41 eV. By axis, it is first reached at 1.14 eV across c and 1.56 eV along c.", "Up to 8 eV, the mean ε₂, smoothed by 0.1 eV, has a peak of 20 at 3.0 eV.", "Light of 589 nm lies above the direct gap, so the index there is the real part of a complex one, which we haven't tested and which can change fast with the wavelength. The mean index doesn't rise from 656 nm to 486, where it is 4.13 and 4.11, so it has no Abbe number.", "Sunlight (AM1.5G) offers 42.7 mA/cm² above the band gap of 1.14 eV, of which a film 500 nm thick on a mirror, with no reflection at its front, absorbs 41.4. With only the radiative loss of a perfect absorber with that gap, a film's efficiency would be 32.4%.", "Without the coupling, by the same functional and shift, absorption would reach 1 per μm at 2.12 eV, which is 0.10 eV above its band gap of 2.02 eV; the spread between polarisations would be 0.12 eV; the index at 589 nm would be 4.16; a film's efficiency would be 18.6%."]}, "run_times": {"this_property": ["r²SCAN single point, 2 runs (4 atoms): 6 s (108 k-points) and 7 s (392 k-points) on 4 vCPUs (Intel Xeon).", "r²SCAN single point with band energies, 3 runs (4 atoms, 108 k-points): from 7 s (bands at 22 k-points) to 8 s (bands at 30 k-points) on 4 vCPUs (Intel Xeon), summing to 23 s.", "HSE06 single point with band energies, 2 runs (4 atoms, 108 k-points): 14 s (bands at 4 k-points) and 14 s (bands at 1 k-point) on 16 vCPUs (Intel Xeon).", "r²SCAN+SOC single point with band energies (4 atoms, 108 k-points, with a search for the band edges over many further k-points): 7 s on 16 vCPUs (Intel Xeon).", "r²SCAN+SOC single point with independent-particle optics (4 atoms, 392 k-points, 25,088-point k-mesh for the optics, 88 bands): 7.1 min on 16 vCPUs (Intel Xeon).", "r²SCAN single point with independent-particle optics (4 atoms, 392 k-points, 25,088-point k-mesh for the optics, 44 bands): 54 s on 16 vCPUs (AMD EPYC).", "r²SCAN single point with independent-particle optics (4 atoms, 196 k-points, 44 bands, k·p interpolation between the k-points): 19 s on 4 vCPUs (Intel Xeon).", "Together these used 2.3 vCPU-hours."]}}